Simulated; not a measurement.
{"material": "amorphous Ta₅₆Ti₂₉Ba₁₅ oxide", "family": "optical oxide films and glasses", "design": {"base": "Ta", "second": "Ba", "second_percent": 15, "third": "Ti", "third_percent": 29, "fourth": null, "fourth_percent": 0}, "nominal_atomic_percent": {"Ba": 4.79, "O": 68.05, "Ta": 17.89, "Ti": 9.27}, "method": "The learned potential PET-MAD-S 1.6 cooled 6 melts of about 101 atoms (starting temperature 4100 to 4400 K) at 91 to 97 K/ps, with its pressure corrected to DFT's, to 45% of their starting temperature, and then to 300 K in a few ps. r²SCAN+rVV10 then relaxed each glass's atoms and volume at 0 K. Springs kept the hot anions from pairing. So fast a quench leaves more disorder than a real glass has, and the composition may really crystallise or unmix. VASP then calculated the cells in r²SCAN+rVV10 at one k-point, without spin. A cell counts as relaxed if no force is over 0.15 eV/Å. A learned potential proposes how the ions follow a strain or a field, and directions in which it slides are pinned. That can leave one cell's modulus a fifth too high. The moduli are Voigt's averages, an upper bound. Neighbours are counted within 1.32 times the cation's usual distance to its three nearest anions, and their means are over the cations. The mean bond length averages each kind of bond's median. The formation energy is from the elements' crystals and molecules, whose runs had their own cutoff and k-meshes, with no correction. The electrons' responses are plain r²SCAN's. The spectrum is of independent electrons on a finer mesh, with the empty bands raised by HSE06's shift. Tauc's line is fitted where α is 30,000 to 200,000 per cm, and no gap is given where it ends well below the cells' lowest transitions. The index is at 633 nm, from ε∞ in a finite field, with that spectrum's dispersion.", "check_against_measurements": {"summary": "Against measurements on dense films and bulk glasses of oxides and oxynitrides, this method's mean error, and its root-mean-square error in a change, were: density 1% low and 5% (45 cases); Young's modulus 18% low and 21% (29 cases); index 1% high and 3% (34 cases); dielectric constant κ 3% low and 37% (76 cases); Tauc gap 13% low and 23% (31 cases, and 1 with no value). Over amorphous materials of all sorts, they were 1% high and 2% for 50 bond lengths, and 1% high and 13% for 53 coordination numbers. No formation energy or thermal conductivity was compared.", "properties": {"density": {"bar": "met", "least_change_taken_as_resolved": "12%"}, "Young's modulus": {"bar": "missed, with an error in a change of 21% (23% among films), against a bar of 11% and 64% for predicting no change", "least_change_taken_as_resolved": "26%"}, "refractive index": {"bar": "missed, with an error in a change of 4.1% among films, against a bar of 3.5% and 19% for predicting no change", "least_change_taken_as_resolved": "7%"}, "dielectric constant κ": {"bar": "missed, with an error in a change of 37% (45% among films), against a bar of 15% and 90% for predicting no change", "least_change_taken_as_resolved": "57%"}, "Tauc gap": {"bar": "missed, with an error in a change of 23%, against a bar of 9% and 39% for predicting no change", "least_change_taken_as_resolved": "26%"}, "mean bond length": {"bar": "missed, with an error in a change of 2.7% among films, against a bar of 2% and 22% for predicting no change", "least_change_taken_as_resolved": "4%"}, "mean coordination number": {"bar": "missed, with an error in a change of 13% (15% among films), against a bar of 10% and 69% for predicting no change", "least_change_taken_as_resolved": "17%"}}}, "density_g_per_cm3": {"mean": 6.427, "standard_error": 0.089, "cells": 6}, "youngs_modulus_gpa": {"mean": 80.689, "standard_error": 4.115, "cells": 6}, "refractive_index": {"mean": 2.104, "standard_error": 0.018, "cells": 4}, "static_dielectric_constant": {"mean": 19.32, "standard_error": 1.258, "cells": 4}, "tauc_gap_ev": {"mean": 4.456, "standard_error": 0.047, "cells": 4}, "mean_coordination": {"mean": 6.052, "standard_error": 0.082, "cells": 6}, "mean_bond_length_angstrom": {"mean": 2.148, "standard_error": 0.018, "cells": 6}, "formation_energy_ev_per_atom": {"mean": -3.176, "standard_error": 0.006, "cells": 6}, "reuss_lower_bound_on_youngs_modulus_gpa": 70.373, "neighbours": {"Ba": {"O": {"number": 8.931, "median_distance_angstrom": 2.845}}, "O": {"Ba": {"number": 0.63, "median_distance_angstrom": 2.845}, "Ta": {"number": 1.506, "median_distance_angstrom": 1.971}, "Ti": {"number": 0.706, "median_distance_angstrom": 1.903}}, "Ta": {"O": {"number": 5.731, "median_distance_angstrom": 1.971}}, "Ti": {"O": {"number": 5.179, "median_distance_angstrom": 1.903}}}, "spectrum": {"note": "Near and below the gap it includes the defect states that so fast a quench leaves.", "photon_energy_ev": [3.5, 4.0, 4.5, 5.0, 5.5, 6.0, 6.5, 7.0, 7.5], "epsilon_2": [0.0, 0.0, 0.046, 0.773, 2.521, 4.1, 4.932, 5.164, 5.039]}, "notes_on_the_results": {"remarks": ["HSE06's highest filled and lowest empty levels at Γ, which may be a defect's, lie 4.28, 4.38, 4.31, 4.39 eV apart in the cells. It puts the six levels on each side of the gap 1.17 eV further apart, on average, than r²SCAN does.", "Tauc's line is fitted to the cells' mean r²SCAN spectrum of independent electrons, raised by that much, where α is 30,000 to 200,000 cm⁻¹. α first reaches 10,000 cm⁻¹ at 4.65 eV and 100,000 cm⁻¹ at 5.10 eV.", "The cells' own indices are 2.143, 2.119, 2.058, 2.096, and those cells' mean density is 6.474 g/cm³."]}, "run_times": ["melt and quench on the learned potential PET-MAD-S 1.6 (with VASP's single points, to correct its pressure), 6 runs (100 to 103 atoms): 4,367 to 10,646 s each on 4 vCPUs (AMD EPYC, Intel Xeon).", "r²SCAN+rVV10 relaxation in VASP, 6 runs (100 to 103 atoms): 562 to 2,664 s each on 16 vCPUs (AMD EPYC, Intel Xeon).", "r²SCAN response to a field in VASP, 4 runs (100 to 101 atoms): 2,208 to 2,983 s each on 16 vCPUs (AMD EPYC).", "r²SCAN+rVV10 force constants in VASP, 4 runs (100 to 101 atoms): 510 to 1,164 s each on 16 vCPUs (AMD EPYC, Intel Xeon).", "r²SCAN+rVV10 elastic constants in VASP, 6 runs (100 to 103 atoms): 1,360 to 2,057 s each on 16 vCPUs (AMD EPYC, Intel Xeon).", "HSE06 levels in VASP, 4 runs (100 to 101 atoms): 368 to 752 s each on 16 vCPUs (AMD EPYC, Intel Xeon).", "r²SCAN optical spectrum in VASP, 4 runs (100 to 101 atoms): 876 to 1,280 s each on 16 vCPUs (AMD EPYC, Intel Xeon).", "r²SCAN response to a field in VASP (again, by damped steps, as the Born charges had missed their sum rule) (101 atoms): 2,784 s on 16 vCPUs (Intel Xeon)."]}